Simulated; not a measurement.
{"formula": "C13H10F3N3O2", "space_group": "P-1", "property": "relaxed structure and formation energy", "method": {"name": "r²SCAN+rVV10", "program": "dft", "known_error": "On molecular and organic crystals with hydrogen in our tests, none with a Hubbard U, it put 14 formation energies 0.1 eV per atom below their measured enthalpies, and made volumes 5% too small, on average. Its competing phases and elements may have used any of our builds. Put on one zero, their energies agreed within 0.13 meV per atom in nine of ten, but about one magnetic run in fifty ended in another state."}, "notes": ["The hull is built from a list of measured and predicted phases of these elements, in the same method. Most of those were relaxed by a learned potential and then loosely by DFT, which in a few left the potential's cell as it was.", "The formation energy leaves out zero-point energy, which matters with so much hydrogen, and in our tests those of compounds rich in N–H bonds lay 0.06 to 0.19 eV per atom below their measured enthalpies.", "The cohesive energy is relative to free atoms, and not to free molecules.", "An organic compound can lie far above the hull and still keep, since its bonds change only over high barriers.", "The groups are judged by their atoms' distances, and leave out bonds to metals.", "A label such as C1 counts that element's sites, in the structure's order.", "The formation energy is relative to graphite, H₂ molecules, O₂ molecules, N₂ molecules and F₂ molecules.", "Our list of phases has no other structure of this formula, so none was compared.", "In a crystal of molecules, the gap in r²SCAN+rVV10 was typically 35 to 45% narrower than by G₀W₀ in our tests."], "values": {"formation_energy_eV_per_atom": -0.321, "energy_above_hull_meV_per_atom": 330, "cohesive_energy_eV_per_atom": 5.04, "band_gap_eV": 2.51, "gap_is_direct": false, "least_direct_gap_eV": 2.54, "density_g_per_cm3": 1.67, "volume_Å3_per_atom": 9.56, "magnetic_order": "none", "covalent_groups_of_non_metals_per_formula_unit": {"C13H8F3N3O": 1, "H2O": 1}, "dimensions_of_bonding": 0, "is_polar": false, "nearest_neighbours_Å": {"H–O": 0.97, "H–N": 1.04, "C–H": 1.08, "C–O": 1.24, "C–N": 1.29, "C–F": 1.34, "C–C": 1.37}, "neighbours": {"C1, C12 and C13": "1 H at 1.09 Å, 1 N at 1.29 to 1.34 Å and 1 C at 1.39 to 1.45 Å (N–C–C 119 to 124°)", "C2 and C5": "3 C at 1.39 to 1.49 Å", "C3, C4 and C7": "1 F at 1.34 to 1.35 Å and 2 C at 1.37 to 1.40 Å", "C6, C8, C9 and C11": "1 H at 1.08 Å and 2 C at 1.37 to 1.41 Å (C–C–C 118 to 120°)", "C10": "1 O at 1.24 Å, 1 N at 1.36 Å and 1 C at 1.49 Å", "H1, H2, H3, H5, H6, H7 and H8": "1 C at 1.08 to 1.09 Å", "H4": "1 O at 0.98 Å, facing 1 O at 1.74 Å (O–H···O 179°)", "H9": "1 N at 1.04 Å, facing 1 O at 1.70 Å (N–H···O 166°)", "H10": "1 O at 0.97 Å, facing 1 N at 2.12 Å (O–H···N 142°)", "O1": "1 C at 1.24 Å", "O2": "2 H at 0.97 and 0.98 Å (106° apart)", "N1": "2 C at 1.34 Å (117° apart)", "N2": "1 H at 1.04 Å, 1 N at 1.35 Å and 1 C at 1.36 Å (N–N–C 117°)", "N3": "1 C at 1.29 Å and 1 N at 1.35 Å (C–N–N 117°)", "F1, F2 and F3": "1 C at 1.34 to 1.35 Å"}, "lowest_mixture_of_other_formulas": [{"formula": "NH4HF2", "space_group": "Pmna", "share_of_atoms": 0.387, "formation_energy_eV_per_atom": -1.183, "structure_is_from": "the Materials Project"}, {"formula": "C", "share_of_atoms": 0.371}, {"formula": "C3H3O3N3", "space_group": "C2/c", "share_of_atoms": 0.161, "formation_energy_eV_per_atom": -0.711, "structure_is_from": "the Materials Project"}, {"formula": "NH4HCO3", "space_group": "Pccn", "share_of_atoms": 0.081, "formation_energy_eV_per_atom": -0.965, "structure_is_from": "the Materials Project"}], "energy_above_that_mixture_meV_per_atom": 330}, "structure": {"cell": {"a": 4.948, "b": 6.144, "c": 20.158, "alpha": 84.24, "beta": 84.18, "gamma": 77.35}, "sites": [["C", "2i", 0.0237, 0.1575, 0.0708], ["C", "2i", 0.0845, 0.4476, 0.1352], ["C", "2i", 0.0907, 0.2593, 0.5903], ["C", "2i", 0.1151, 0.3202, 0.3694], ["C", "2i", 0.1191, 0.5504, 0.6592], ["C", "2i", 0.1384, 0.4142, 0.8956], ["C", "2i", 0.1457, 0.6075, 0.4361], ["C", "2i", 0.1675, 0.2277, 0.1175], ["C", "2i", 0.2216, 0.3354, 0.6373], ["C", "2i", 0.2217, 0.5454, 0.1839], ["C", "2i", 0.25, 0.3938, 0.4168], ["C", "2i", 0.2517, 0.6375, 0.7086], ["C", "2i", 0.2708, 0.501, 0.9409], ["H", "2i", 0.0888, -0.0118, 0.0553], ["H", "2i", 0.2085, 0.2414, 0.8842], ["H", "2i", 0.1827, 0.8135, 0.7181], ["H", "2i", 0.1898, 0.1207, 0.7895], ["H", "2i", 0.34, 0.1103, 0.1385], ["H", "2i", 0.4046, 0.2293, 0.6573], ["H", "2i", 0.4325, 0.2889, 0.4372], ["H", "2i", 0.4461, 0.3953, 0.9649], ["H", "2i", 0.4835, 0.2342, 0.2119], ["H", "2i", 0.51, 0.8378, 0.229], ["O", "2i", 0.1557, 0.7467, 0.1933], ["O", "2i", 0.3832, 0.0453, 0.7791], ["N", "2i", 0.1932, 0.7119, 0.958], ["N", "2i", 0.4239, 0.4046, 0.2173], ["N", "2i", 0.4505, 0.5061, 0.7387], ["F", "2i", 0.1901, 0.0561, 0.568], ["F", "2i", 0.2221, 0.1151, 0.3486], ["F", "2i", 0.2695, 0.6903, 0.4807]], "relaxed_in": "r²SCAN+rVV10", "before_relaxation": {"source": "a measured one from the Crystallography Open Database", "space_group": "P-1", "cell": {"a": 4.924, "b": 6.392, "c": 21.339, "alpha": 88.62, "beta": 86.56, "gamma": 76.06}, "sites": [["C", "2i", 0.0208, 0.167, 0.072], ["C", "2i", 0.0888, 0.4521, 0.1346], ["C", "2i", 0.0918, 0.2521, 0.5922], ["C", "2i", 0.1071, 0.3366, 0.3673], ["C", "2i", 0.1221, 0.5347, 0.661], ["C", "2i", 0.1271, 0.4142, 0.8964], ["C", "2i", 0.1375, 0.6151, 0.4344], ["C", "2i", 0.1642, 0.2368, 0.1183], ["C", "2i", 0.2208, 0.3247, 0.6394], ["C", "2i", 0.2279, 0.5516, 0.1828], ["C", "2i", 0.2389, 0.408, 0.4149], ["C", "2i", 0.2571, 0.6205, 0.7106], ["C", "2i", 0.2587, 0.5006, 0.9412], ["H", "2i", 0.087, 0.019, 0.0585], ["H", "2i", 0.178, 0.263, 0.889], ["H", "2i", 0.202, 0.773, 0.7195], ["H", "2i", 0.241, 0.098, 0.7873], ["H", "2i", 0.316, 0.136, 0.1371], ["H", "2i", 0.381, 0.225, 0.6564], ["H", "2i", 0.388, 0.307, 0.4315], ["H", "2i", 0.398, 0.408, 0.9612], ["H", "2i", 0.479, 0.276, 0.2116], ["H", "2i", 0.499, 0.884, 0.2232], ["O", "2i", 0.1646, 0.7475, 0.1911], ["O", "2i", 0.3958, 0.031, 0.7784], ["N", "2i", 0.1882, 0.7074, 0.9575], ["N", "2i", 0.4249, 0.4175, 0.2155], ["N", "2i", 0.4468, 0.492, 0.7402], ["F", "2i", 0.1889, 0.0504, 0.5703], ["F", "2i", 0.2093, 0.1338, 0.3468], ["F", "2i", 0.2581, 0.694, 0.4803]]}}, "measured": ["Measured at 296 K: a = 4.924 Å, b = 6.392 Å, c = 21.339 Å, α = 88.62°, β = 86.56° and γ = 76.06° (Naveenkumar et al., Acta Crystallographica E, 2010; COD 2225375). The relaxed volume is 8.9% smaller. In the measured cell, the relaxed fractional coordinates put every atom but H within 0.13 Å of its measured place, and every H within 0.32 Å. A measured place of H is often rough, above all where it was found with X-rays, which hardly see H and put it too near the atom that it is bonded to."], "notes_on_the_results": {"notes": ["DFT reaches this structure both by itself and after a learned potential has taken the relaxation's first steps. No distortion of lower symmetry was looked for, except any that an order of spins or orbitals brings, so the crystal may be unstable against one.", "Its volume ends 9% smaller than in the measured structure from which it began. The calculation leaves out thermal and zero-point expansion.", "The strongest bonds, judged by their lengths, form separate C₁₃H₈ON₃F₃ and H₂O groups, and the shortest contact between those is H–O at 1.70 Å. Between atoms other than H it is O–N at 2.72 Å.", "No moments survive from a start with parallel spins.", "The band gap is indirect, from the zone-boundary point k = (0.5, 0, 0.5) to the zone-boundary point k = (0.5, 0.5, 0.5). The least direct gap lies at the zone-boundary point k = (0.5, 0, 0.5). Here k is in the reciprocal axes of the conventional cell."]}, "run_times": {"relaxation_and_ground_state": ["The learned potential PET-MAD, first guess at the structure, which DFT may not use (62 atoms): 32 s on 4 vCPUs (Intel Xeon).", "r²SCAN+rVV10 single point, 2 runs (62 atoms, 20 k-points, spin-polarised): 26 to 31 s each on 16 vCPUs (Intel Xeon).", "r²SCAN+rVV10 relaxation, 5 runs (62 atoms): from 7 s (20 k-points, 2 steps) to 51 s (20 k-points, 16 steps) on 16 vCPUs, summing to 2.1 min.", "r²SCAN+rVV10 single point with band energies, 2 runs (62 atoms, 20 k-points): 35 s (bands at 37 k-points) and 46 s (bands at 78 k-points) on 16 vCPUs (Intel Xeon).", "Together these used 73 vCPU-minutes."]}}